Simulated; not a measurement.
{"formula": "HfZrO4", "space_group": "Cmmm", "property": "a dopant's or impurity's charge states, levels and formation energy", "of": {"defect": "Ta on Zr's site"}, "series": ["Guests on Zr's site in HfZrO4 (Cmmm)", "Ta on Zr's site in different crystals"], "results": {"r²SCAN": {"method": {"name": "r²SCAN supercell at one k-point, searched from several starting structures in PBEsol, corrected for its size, and set against HSE06's band edges, with the energies of the states that are stable or nearly so from a larger supercell of 144 atoms", "program": "VASP 6.6.1 for the supercells and the alignment of the band edges, and our DFT code for the host's permittivities, gap in HSE06 and competing phases, with our own scripts for the search, the relaxations and the size correction", "known_error": "As it's run here, against 33 measured levels of 4d and 5d metals on a site (21 in Si or Ge), this method was 0.18 eV off on average, or 14% of the gap (35% at worst), and mostly too high, where guessing mid-gap is 26% off. Any that it didn't find in the gap (5) count as at its edge. That passed our mark. As it's run here, 16 levels of single donors were 0.12 eV from measured ones on average, or 39% of their mean depth. It gave no value for 4 more, which may be the harder ones. The tests of the method as it's run here weren't blind: the calculation, and our rules for which values count, were refined after results on those cases had been seen, though nothing was fitted to them. With earlier builds and no larger supercell, a blind test missed our pass mark on 20 donors, whose depths were 0.15 eV from measured ones on average (75% of the mean depth). Formation energies were checked only for 8 interstitial 3d metals in Si, and were 0.43 eV (16%) from measured ones on average, and mostly too low.", "formation_energies": "They are VASP's, all lowered by 0.16 eV, which is our DFT code's difference from it on single points at a charge of +1, each with its own elements. That is because VASP's PAW files here are lighter. At a charge of −3 the shifted energy still lies about 0.17 eV below our DFT code's."}, "values": {"host_band_gap_in_HSE06_eV": 5.3, "stable_charges": [1, 0], "further_charges_may_be_stable": true, "transition_levels": [{"charges": "+1/0", "above_valence_band_eV": 4.44, "below_conduction_band_eV": 0.85}], "formation_energy_with_fermi_level_at_valence_band_top_eV": {"+1": -4.08, "0": 0.36}, "formation_energy_with_fermi_level_in_mid_gap_eV": -1.43, "growth_for_these_energies": {"favours_the_defect": "most", "chemical_potentials_from_elements_at_0_K_eV": {"Ta": -0.09, "Zr": -2.66}, "in_equilibrium_with": ["the phases into which the crystal would decompose, in its place", "solid Ta₄O₅ (structure by analogy)", "solid Ta₂O₅ (structure by analogy)", "solid ZrO₂ from the Materials Project"]}, "unpaired_electrons": {"+1": 0, "0": 1}, "capture_of_a_carrier": {"charge_before": 0, "captures": "hole", "zero_phonon_line_eV": 4.44, "relaxation_energy_eV": 1.08, "mean_phonon_energy_meV": 81, "huang_rhys_factor": 13.4, "classical_barrier_to_nonradiative_capture_eV": 2.62, "emission_peak_if_radiative_eV": 3.36, "emission_width_at_300_K_eV": 0.73}}, "bader_charges": {"method": "Bader's partition of r²SCAN's density in our DFT code, on VASP's structures and spins, in units of e. They are usually much smaller than formal charges.", "by_the_cell's_charge": {"+1": {"guest": 3.07, "atom_that_it_replaces": 2.72, "nearest_neighbours": [{"element": "O", "count": 6, "mean_charge": -1.33, "in_the_perfect_crystal": -1.36}]}, "0": {"guest": 2.68, "atom_that_it_replaces": 2.72, "nearest_neighbours": [{"element": "O", "count": 6, "mean_charge": -1.35, "in_the_perfect_crystal": -1.36}]}, "−2": {"guest": 2.25, "atom_that_it_replaces": 2.72, "nearest_neighbours": [{"element": "O", "count": 6, "mean_charge": -1.36, "in_the_perfect_crystal": -1.36}]}, "−3": {"guest": 2.13, "atom_that_it_replaces": 2.72, "nearest_neighbours": [{"element": "O", "count": 6, "mean_charge": -1.36, "in_the_perfect_crystal": -1.36}]}}}, "second_code": {"method": "Our DFT code repeated the stable states in r²SCAN as single points on VASP's structures and spins, with its own PAW files and its own energies of the elements. It then searched each for a lower electronic state, with the spin free and the atoms held. The structures, the band edges, any change in a larger supercell and any hydrogen-like estimate are taken from the first calculation, so those aren't checked.", "levels_above_valence_band": {"(+1/0)": {"VASP_eV": 4.44, "dft_eV": 4.53, "difference_as_percent_of_the_gap": 1.5}}, "formation_energy_from_the_elements_in_mid_gap": {"dft_eV": 1.14, "difference_as_percent": -12.6}, "search_by_charge": {"+1": "It found no state more than 0.05 eV lower.", "0": "It found no state more than 0.05 eV lower.", "−2": "It found no state more than 0.05 eV lower.", "−3": "It found no state more than 0.05 eV lower."}}, "g0w0": {"method": "Our DFT code ran G₀W₀ from r²SCAN, without spin–orbit coupling, on the host's own cell, with a k-mesh of 5×3×3, and on the defect's closed shells, with the supercell's 72 sites and one k-point. A closed shell's quasiparticle gives the level with the atoms held, and our own code corrects that for the cell's size, taking its charge as a point. VASP's energy of the relaxation that follows is added where an electron leaves, and subtracted where one arrives. A level that takes several electrons at once is the mean of its steps. These levels weren't converged in the cell's size or checked against measurements, and a d or f level can depend strongly on the functional from which G₀W₀ starts.", "host's_gap_eV": 5.73, "levels": {"(+1/0)": {"r²SCAN's_level_as_percent_of_HSE06's_gap": 84, "doubt": "Our DFT code warned of this quasiparticle, or it mixes several of r²SCAN's orbitals.", "G₀W₀'s_level_above_its_valence_band_eV": 4.85, "as_percent_of_its_gap": 85, "steps": [{"from_charge": 1, "to_charge": 0, "G₀W₀'s_level_with_the_atoms_held_eV": 5.49, "r²SCAN's_relaxation_energy_eV": 0.59, "change_in_a_larger_supercell_eV": -0.05}]}}}}, "HSE06": {"method": {"name": "HSE06 supercell at one k-point, with the atoms relaxed from where r²SCAN left them after a search in PBEsol, and corrected for its size, with r²SCAN's changes of energy in a larger supercell of 144 atoms", "program": "Our DFT code, after the semilocal runs in VASP 6.6.1, with our own scripts for the search, the relaxations and the size correction", "known_error": "As it's run here, against 33 measured levels of 4d and 5d metals on a site (21 in Si or Ge), this method was 0.12 eV off on average, or 10% of the gap (32% at worst), and mostly too high, where guessing mid-gap is 26% off. Any that it didn't find in the gap (6) count as at its edge. That passed our mark. As it's run here, 19 levels of single donors were 0.10 eV from measured ones on average, or 32% of their mean depth. It gave no value for 1 more, which may be the harder ones. The tests of the method as it's run here weren't blind: the calculation, and our rules for which values count, were refined after results on those cases had been seen, though nothing was fitted to them. With an earlier build of VASP, no larger supercell and the atoms held, a blind test missed our pass mark on 20 donors, whose depths were 0.13 eV from measured ones on average (59% of the mean depth)."}, "values": {"host_band_gap_eV": 5.36, "stable_charges": null, "transition_levels": [{"charges": "+1/0", "above_valence_band_eV": 4.51, "below_conduction_band_eV": 0.84}, {"charges": "0/-2", "above_valence_band_eV": null, "below_conduction_band_eV": null}, {"charges": "-2/-3", "above_valence_band_eV": null, "below_conduction_band_eV": null}], "capture_of_a_carrier": {"charge_before": 0, "captures": "hole", "zero_phonon_line_eV": 4.51, "relaxation_energy_eV": 1.16, "mean_phonon_energy_meV": 81, "huang_rhys_factor": 14.4, "classical_barrier_to_nonradiative_capture_eV": 2.41, "emission_peak_if_radiative_eV": 3.35, "emission_width_at_300_K_eV": 0.76}}}, "DD-RSH-CAM": {"method": {"name": "DD-RSH-CAM supercell at one k-point, with the atoms relaxed from where r²SCAN left them after a search in PBEsol, and corrected for its size, with r²SCAN's changes of energy in a larger supercell of 144 atoms", "program": "Our DFT code, after the semilocal runs in VASP 6.6.1, with our own scripts for the search, the relaxations and the size correction", "known_error": "As it's run here, against 31 measured levels of 4d and 5d metals on a site (21 in Si or Ge), this method was 0.17 eV off on average, or 13% of the gap (32% at worst), and mostly too high, where guessing mid-gap is 25% off. Any that it didn't find in the gap (6) count as at its edge. That passed our mark. It gave no value for 2 more. As it's run here, 20 levels of single donors were 0.15 eV from measured ones on average, or 50% of their mean depth, and mostly too deep. The tests of the method as it's run here weren't blind: the calculation, and our rules for which values count, were refined after results on those cases had been seen, though nothing was fitted to them. With an earlier build of VASP, no larger supercell and the atoms held, a blind test missed our pass mark on 17 donors, whose depths were 0.19 eV from measured ones on average (79% of the mean depth)."}, "values": {"host_band_gap_eV": 6.52, "stable_charges": null, "transition_levels": [{"charges": "+1/0", "above_valence_band_eV": 5.2, "below_conduction_band_eV": 1.33}, {"charges": "0/-1", "above_valence_band_eV": 5.92, "below_conduction_band_eV": 0.6}, {"charges": "-1/-2", "above_valence_band_eV": null, "below_conduction_band_eV": null}, {"charges": "-2/-3", "above_valence_band_eV": null, "below_conduction_band_eV": null}], "capture_of_a_carrier": {"charge_before": 0, "captures": "hole", "zero_phonon_line_eV": 5.2, "relaxation_energy_eV": 1.3, "mean_phonon_energy_meV": 81, "huang_rhys_factor": 16.0, "classical_barrier_to_nonradiative_capture_eV": 2.92, "emission_peak_if_radiative_eV": 3.89, "emission_width_at_300_K_eV": 0.8}}}}, "formation_energy_from_the_elements_in_mid_gap": {"about": "The guest comes from its element at 0 K, and any atom that it replaces returns to its own, so no compound limits their chemical potentials. The Fermi level is in the middle of HSE06's gap, and each method has its own lowest charge there. The elements have r²SCAN's structures and magnetic orders in each method, but for weak moments and moves worth under 0.05 eV, and any change that r²SCAN found in a larger supercell is added in each. Unless it's noted otherwise, the r²SCAN and rev-vdW-DF2 values are VASP's, shifted by our DFT code's difference from it on single points in r²SCAN. The HSE06 value comes from the same code and supercells as its levels, with no dispersion forces. The rev-vdW-DF2 value comes from single points in VASP on r²SCAN's structures and spins, at each charge within 0.5 eV of the lowest in r²SCAN. HSE06's and rev-vdW-DF2's formation energies haven't been checked against measurements. HSE06's value rests on elemental Ta and Zr, and a hybrid is poorly suited to a metal with partly filled d bands.", "r²SCAN": {"program": "VASP, shifted towards our DFT code", "charge": 1, "energy_eV": 1.14}, "HSE06": {"program": "our DFT code", "charge": 1, "energy_eV": 1.18, "by_charge_with_fermi_level_at_valence_band_top_eV": {"+1": -1.5, "0": 3.01}}, "rev-vdW-DF2": {"program": "VASP, shifted towards our DFT code", "charge": 1, "energy_eV": 1.13}, "agreement": {"on_the_sign": "they agree", "spread_eV": 0.05, "spread_as_percent_of_the_mean_size": 4}}, "explaining_quantities": {"about": "These are for the first supercell, and the charges that came out stable, except those whose energy is only an estimate. Each functional relaxes from the last one's structure, and stops once it's predicted to gain under 8 meV more (16 in r²SCAN, after its first step), so distances may be a few hundredths of an Å off its own minimum, or still the last one's. One k-point can split bonds that should be equal, by as much as 6% for a soft centre in a narrow gap, and so a splitting of that size doesn't show a real distortion. A guest's move off its site may be false too. Orbitals are Kohn–Sham ones at the supercell's one k-point, which misses the band edges, and count from that functional's own valence-band top with no correction for the cell's charge, so they aren't transition levels. The nearest atoms needn't all be bonded.", "host_band_edges_on_r²SCAN's_structure_with_the_mean_potentials_aligned": {"r²SCAN": {"valence_band_top_eV": 0.0, "conduction_band_bottom_eV": 4.17}, "HSE06": {"valence_band_top_eV": -0.7, "conduction_band_bottom_eV": 4.59}}, "host_static_permittivity_in_r²SCAN_principal_values": [27.3, 30.3, 32.2], "r²SCAN": {"moments_and_shares": "within VASP's atomic spheres", "nearest_atoms_of_the_replaced_atom_Å": {"O": [2.11, 2.11, 2.11, 2.11, 2.11, 2.11]}, "by_charge": {"+1": {"no_atom_moved_in_this_functional": true, "nearest_atoms_Å": {"O": [2.0, 2.0, 2.01, 2.01, 2.02, 2.04]}, "guest_off_its_site_Å": 0.01, "largest_move_of_a_host_atom_Å": 0.11, "the_cell's_moment_μB": 0, "highest_filled_orbital": {"eV": -0.13, "percent_on_the_guest": 0}, "lowest_empty_orbital": {"eV": 4.06, "percent_on_the_guest": 47}}, "0": {"nearest_atoms_Å": {"O": [2.03, 2.03, 2.1, 2.1, 2.1, 2.11]}, "guest_off_its_site_Å": 0.0, "largest_move_of_a_host_atom_Å": 0.08, "the_cell's_moment_μB": 1, "moment_on_the_guest_μB": 0.64, "highest_filled_orbital": {"eV": 3.49, "percent_on_the_guest": 68}, "lowest_empty_orbital": {"eV": 4.26, "percent_on_the_guest": 35}}, "-2": {"is_settled": false, "nearest_atoms_Å": {"O": [2.0, 2.02, 2.04, 2.18, 2.21, 2.22]}, "guest_off_its_site_Å": 0.24, "largest_move_of_a_host_atom_Å": 0.3, "the_cell's_moment_μB": 1, "moment_on_the_guest_μB": 0.41, "highest_filled_orbital": {"eV": 3.63, "percent_on_the_guest": 40}, "lowest_empty_orbital": {"eV": 4.3, "percent_on_the_guest": 7}}, "-3": {"is_settled": false, "nearest_atoms_Å": {"O": [1.98, 2.0, 2.01, 2.19, 2.25, 2.25]}, "guest_off_its_site_Å": 0.26, "largest_move_of_a_host_atom_Å": 0.36, "the_cell's_moment_μB": 0, "highest_filled_orbital": {"eV": 4.01, "percent_on_the_guest": 33}, "lowest_empty_orbital": {"eV": 4.31, "percent_on_the_guest": 0}}}}, "HSE06": {"moments_and_shares": "Hirshfeld's and Voronoi's, in our DFT code", "nearest_atoms_of_the_replaced_atom_Å": {"O": [2.1, 2.1, 2.1, 2.1, 2.11, 2.11]}, "by_charge": {"+1": {"is_settled": false, "no_atom_moved_in_this_functional": true, "nearest_atoms_Å": {"O": [1.99, 1.99, 2.0, 2.0, 2.01, 2.03]}, "guest_off_its_site_Å": 0.01, "largest_move_of_a_host_atom_Å": 0.11, "the_cell's_moment_μB": 0, "highest_filled_orbital": {"eV": -0.14, "percent_on_the_guest": 0}, "lowest_empty_orbital": {"eV": 5.25, "percent_on_the_guest": 30}}, "0": {"is_settled": false, "nearest_atoms_Å": {"O": [2.02, 2.02, 2.1, 2.1, 2.1, 2.1]}, "guest_off_its_site_Å": 0.0, "largest_move_of_a_host_atom_Å": 0.08, "the_cell's_moment_μB": 1, "moment_on_the_guest_μB": 0.71, "highest_filled_orbital": {"eV": 3.77, "percent_on_the_guest": 59}, "lowest_empty_orbital": {"eV": 5.43, "percent_on_the_guest": 20}}, "-2": {"is_settled": false, "nearest_atoms_Å": {"O": [1.99, 2.04, 2.05, 2.18, 2.22, 2.22]}, "guest_off_its_site_Å": 0.23, "largest_move_of_a_host_atom_Å": 0.32, "the_cell's_moment_μB": 1, "moment_on_the_guest_μB": 0.49, "highest_filled_orbital": {"eV": 4.16, "percent_on_the_guest": 33}, "lowest_empty_orbital": {"eV": 5.47, "percent_on_the_guest": 3}}, "-3": {"is_settled": false, "nearest_atoms_Å": {"O": [1.99, 2.0, 2.01, 2.19, 2.29, 2.29]}, "guest_off_its_site_Å": 0.26, "largest_move_of_a_host_atom_Å": 0.37, "the_cell's_moment_μB": 0, "highest_filled_orbital": {"eV": 4.5, "percent_on_the_guest": 28}, "lowest_empty_orbital": {"eV": 5.51, "percent_on_the_guest": 1}}}}, "DD-RSH-CAM": {"moments_and_shares": "Hirshfeld's and Voronoi's, in our DFT code", "nearest_atoms_of_the_replaced_atom_Å": {"O": [2.09, 2.09, 2.09, 2.09, 2.11, 2.11]}, "by_charge": {"+1": {"is_settled": false, "nearest_atoms_Å": {"O": [1.98, 1.99, 1.99, 1.99, 2.01, 2.02]}, "guest_off_its_site_Å": 0.01, "largest_move_of_a_host_atom_Å": 0.12, "the_cell's_moment_μB": 0, "highest_filled_orbital": {"eV": -0.13, "percent_on_the_guest": 0}, "lowest_empty_orbital": {"eV": 6.46, "percent_on_the_guest": 26}}, "0": {"is_settled": false, "nearest_atoms_Å": {"O": [2.02, 2.02, 2.1, 2.1, 2.1, 2.1]}, "guest_off_its_site_Å": 0.0, "largest_move_of_a_host_atom_Å": 0.08, "the_cell's_moment_μB": 1, "moment_on_the_guest_μB": 0.74, "highest_filled_orbital": {"eV": 3.86, "percent_on_the_guest": 62}, "lowest_empty_orbital": {"eV": 6.59, "percent_on_the_guest": 20}}, "-1": {"is_settled": false, "nearest_atoms_Å": {"O": [2.12, 2.12, 2.12, 2.12, 2.19, 2.19]}, "guest_off_its_site_Å": 0.0, "largest_move_of_a_host_atom_Å": 0.1, "the_cell's_moment_μB": 2, "moment_on_the_guest_μB": 1.42, "highest_filled_orbital": {"eV": 4.72, "percent_on_the_guest": 61}, "lowest_empty_orbital": {"eV": 6.7, "percent_on_the_guest": 0}}, "-2": {"is_settled": false, "nearest_atoms_Å": {"O": [1.99, 2.05, 2.06, 2.2, 2.23, 2.23]}, "guest_off_its_site_Å": 0.23, "largest_move_of_a_host_atom_Å": 0.31, "the_cell's_moment_μB": 1, "moment_on_the_guest_μB": 0.56, "highest_filled_orbital": {"eV": 4.49, "percent_on_the_guest": 35}, "lowest_empty_orbital": {"eV": 6.64, "percent_on_the_guest": 2}}, "-3": {"is_settled": false, "nearest_atoms_Å": {"O": [1.99, 2.0, 2.01, 2.2, 2.3, 2.31]}, "guest_off_its_site_Å": 0.27, "largest_move_of_a_host_atom_Å": 0.34, "the_cell's_moment_μB": 0, "highest_filled_orbital": {"eV": 4.92, "percent_on_the_guest": 29}, "lowest_empty_orbital": {"eV": 6.66, "percent_on_the_guest": 1}}}}}, "structure": {"host": {"relaxed_in": "r²SCAN", "relaxed_by": "our DFT code", "cell": {"a": 6.855, "b": 6.871, "c": 3.238}, "sites": [["Hf", "2a", 0, 0, 0], ["Zr", "2c", 0.5, 0, 0.5], ["O", "4g", 0.3043, 0, 0], ["O", "4j", 0, 0.1935, 0.5]], "starting_structure": "a calculated one from the Materials Project"}, "defect_in_r²SCAN": {"supercell_vectors_Å": [[6.855, -6.871, 0.0], [-6.855, -6.871, 0.0], [0.0, 0.0, -9.715]], "the_16_nearest_atoms_from_the_guest_by_charge_Å": {"+1": [["O", -1.31, 0.01, 1.51], ["O", -1.31, 0.01, -1.52], ["O", 1.31, 0.01, 1.52], ["O", 1.32, 0.01, -1.52], ["O", 0.01, -2.02, 0.0], ["O", 0.01, 2.04, 0.0], ["Zr", 0.01, 0.01, -3.24], ["Zr", 0.01, 0.01, 3.24], ["O", -3.44, -1.31, 0.0], ["O", -3.44, 1.33, 0.0], ["O", 3.45, -1.31, 0.0], ["O", 3.44, 1.33, 0.0], ["Hf", 0.01, -3.43, -1.63], ["Hf", -3.44, 0.01, -1.61], ["Hf", 0.01, -3.43, 1.63], ["Hf", 0.0, 3.44, -1.62]], "0": [["O", 0.0, -2.03, 0.0], ["O", 0.0, 2.03, 0.0], ["O", 1.36, 0.0, -1.6], ["O", -1.36, 0.0, -1.6], ["O", -1.36, 0.0, 1.61], ["O", 1.36, 0.0, 1.61], ["Zr", 0.0, 0.0, -3.21], ["Zr", 0.0, 0.0, 3.22], ["O", 3.45, -1.33, 0.0], ["O", 3.45, 1.32, 0.0], ["O", -3.45, -1.33, 0.0], ["O", -3.45, 1.32, 0.0], ["Hf", 3.42, 0.0, 1.62], ["Hf", -3.42, 0.0, 1.62], ["Hf", 3.43, 0.0, -1.62], ["Hf", -3.43, 0.0, -1.62]], "-2, not settled": [["O", -0.02, -1.95, -0.44], ["O", -1.53, 0.33, 1.28], ["O", 1.52, 0.34, 1.32], ["O", 0.01, 2.18, -0.18], ["O", 1.34, 0.12, -1.75], ["O", -1.35, 0.13, -1.75], ["Zr", 0.0, 0.04, 2.82], ["Hf", 0.0, -3.01, 1.39], ["Zr", 0.0, 0.04, -3.43], ["O", 3.46, -1.19, -0.2], ["O", -3.46, -1.19, -0.2], ["O", -0.01, 2.23, 3.02], ["Hf", 3.48, 0.16, 1.42], ["Hf", -3.49, 0.16, 1.43], ["O", 0.0, -1.99, 3.22], ["Hf", 0.0, 3.54, 1.42]], "-3, not settled": [["O", -1.58, 0.29, 1.17], ["O", -0.03, -1.94, -0.48], ["O", 1.56, 0.31, 1.24], ["O", 0.01, 2.18, -0.21], ["O", -1.37, 0.15, -1.78], ["O", 1.35, 0.13, -1.8], ["Zr", -0.02, 0.04, 2.73], ["Hf", -0.01, -2.98, 1.37], ["Zr", -0.02, 0.04, -3.46], ["O", 3.48, -1.19, -0.22], ["O", -3.5, -1.2, -0.23], ["O", -0.01, 2.23, 2.99], ["O", -0.02, -1.98, 3.2], ["Hf", 3.49, 0.16, 1.42], ["Hf", -3.5, 0.15, 1.43], ["Hf", 0.0, 3.53, 1.39]]}}}, "notes": {"on all the methods": ["Charges from +1 to −3 were calculated, in a supercell of 72 atoms whose images lie 9.7 Å apart. There, at one mean-value k-point, away from Γ, VASP relaxed 68 defect structures with PBEsol, and then, with r²SCAN, the best at each charge that the defect held. A relaxation stops, often at its first step in the second functional, once it is predicted to gain under 4 meV more in the first or 8 meV in the second (16 after its first step), and that gain is counted. One that runs out of steps may have up to 50 meV left. The size correction (after Kumagai and Oba) uses a static permittivity of 27 to 32 by axis. Of the structures in PBEsol, 36 began from random distortions, at charges of +1, 0, −1, −2 and −3, and nine of these came to no usable end. Where PBEsol left other forms near the best there, the lowest few were relaxed in r²SCAN too. Last, six in PBEsol began from the best structure of a nearby charge. That stage found no clearly lower state that is counted.", "Only the nearest neighbours are listed, so longer bonds may be left out.", "Every value leaves out spin–orbit coupling, which in r²SCAN hardly changes the host's gap. It is strong in the 5d shell of Ta, so any level or spin that involves that shell is less sure.", "The host was relaxed with its symmetry kept. On a coarser k-mesh that both codes took, VASP's gap with the supercell's PAW files differs from our DFT code's in HSE06 by −0.014 eV (−0.3%), and in DD-RSH-CAM by −0.007 eV (−0.1%).", "DD-RSH-CAM's share of exact exchange comes from the electronic permittivity in r²SCAN, and wasn't made self-consistent. Fitted to the screening in the random-phase approximation on r²SCAN's bands, its inverse range is 1.44 Å⁻¹.", "The search can still miss a lower structure. In 91 settled defects of a random sample, twelve further random starting structures at each charge that they held lowered the least energy at some Fermi level by over 0.1 eV in 11, in r²SCAN's first supercell. The median of those falls was 0.4 eV (17% of the gap), and the largest 1.9 eV. Counting unstable charges too, 27 of 424 states fell by over 0.1 eV. This record's values include no such further random structures.", "To scale any error here, 0.1 eV is 1.9% of this crystal's gap in HSE06. The tests and other runs of ours that the methods' notes cite mostly used earlier builds of the programs."], "on r²SCAN": ["Aligned by the mean electrostatic potential, HSE06's valence-band top lies 0.70 eV below r²SCAN's, and its conduction-band bottom 0.42 eV above r²SCAN's, whose gap is 4.17 eV with the supercell's settings. Unless it is said below, a deep level stays put while those edges move, so its depth changes by that edge's shift.", "With r²SCAN, VASP also relaxed the states that are stable or nearly so in a larger supercell, of 144 atoms whose images lie 13.7 Å apart, and corrected them likewise. That changed their energies by 0.00 eV at +1, −0.05 eV at 0, −0.04 eV at −1, −0.18 eV at −2 and −0.26 eV at −3. The results include those changes, while the structures and the relaxation that follows a capture are the first cell's. Any other charge takes the change of the nearest one that was repeated. Counting from the valence-band top, the first cell alone gave (+1/0) at 4.49 eV; (0/−1) at 4.95 eV; (−1/−2) at 4.97 eV; (−2/−3) at 5.20 eV. Not all of that is settled.", "At a charge of +1, it has 6 O at 2.00 to 2.04 Å, where Zr had 6 O at 2.10 Å. At a charge of 0, with one unpaired electron and 75% of the atoms' spin on one Ta, it has 6 O at 2.03 to 2.11 Å, where Zr had 6 O at 2.10 Å. At a charge of −2, with one unpaired electron and 77% of the atoms' spin on one Ta and one Zr, it has 6 O at 2.00 to 2.22 Å, where Zr had 6 O at 2.10 Å. At a charge of −3, it has 6 O at 1.98 to 2.25 Å, where Zr had 6 O at 2.10 Å, and lies 0.3 Å off the site.", "These energies put the crystal 53 meV per atom above its competing phases of other formulas, so it is taken as level with them, which narrows the chemical potentials' range or fixes them.", "At a charge of 0 the defect can capture a hole from the valence-band top, which frees 4.44 eV. The atoms then move, by 1.2 amu^½ Å in mass-weighted distance, and give 1.08 eV to phonons, so the emission peaks at 3.36 eV. Of that relaxation, 0.37 eV is the correction for the cell's size, mostly for the ions' polarisation beyond it. The motion and its forces are only those within the cell. By the forces that set off that motion, the phonons' mean energy is 81 meV, and so the Huang–Rhys factor is 13. That makes the band 0.70 eV wide at half its height in the cold, and 0.73 eV at 300 K. The two states' parabolas cross 2.6 eV up, which is the classical barrier to capture without light. Any error in HSE06's gap passes into these energies. Stiff modes rule the phonons' mean energy, so the Huang–Rhys factor is a lower bound. This isn't the light of a transition within Ta's own d or f shells, which wasn't calculated. The hole is taken from its band's edge, though by this method it first traps itself in this crystal, by 0.34 eV, which would lower the zero-phonon line by as much. In our tests of an earlier version of this method in GaN, emission peaks were 0.15 to 0.9 eV too low, or 4 to 26% of its gap.", "Where Ta has a partly filled d or f shell, its levels are less sure, since r²SCAN misplaces such a shell.", "At a charge of −2, but for the move of the conduction-band bottom to HSE06's, electrons are bound hardly more deeply than in the perfect crystal, if at all, and may lie on the host. So that charge isn't counted. Whether a charge more negative than 0 is stable isn't known, since that turns on an energy that this method can't give.", "These numbers aren't settled, and are only for information. With the Fermi level at the valence-band top, the formation energy came out at 5.32 eV at a charge of −1, 10.15 eV at −2 and 15.27 eV at −3. Counted from the valence-band top, the runs put the level (0/−2) at 4.89 eV and the level (−2/−3) at 5.12 eV.", "O₂ is taken as no richer than at 1000 K and 1 bar, and all else is at 0 K. With the Fermi level less than 4.08 eV above the valence-band top its energy is below zero, so it would form until it had pushed the Fermi level back. No growth is in equilibrium with so unstable a crystal. ", "HSE06 often makes so wide a gap too narrow, by a few tenths of an eV or, in the widest, by over 2 eV, so levels may lie further from one edge or both than is given, and one just inside the true gap may be missed. The edges' error also passes into the formation energies of charged states, and of those with a shallow or localised carrier.", "The chemical potentials rest on energies at 0 K in r²SCAN, by our DFT code, of the elements, the host and any competing phases, each relaxed within its symmetry and searched for lower magnetic states in small cells. Those phases were picked from lists of known and predicted crystals by earlier calculations and learned potentials' estimates, so one may have been missed. Unmeasured cells that seem to be only the host with a little of the guest weren't counted.", "The potentials depend on a compound of which our lists have no measured structure. If it isn't really so stable, the defect would usually cost less."], "on HSE06": ["Our DFT code then relaxed the perfect cell and six of the defect's structures in HSE06, on the same lattice. The perfect cell's atoms moved by up to 0.01 Å, which gained 0.09 eV, and the defect's structures were given the same moves beforehand. The valence-band top and the gap of 5.36 eV are HSE06's by our DFT code for the crystal's own cell, whose atoms were relaxed likewise, but on a k-mesh and with its symmetry kept. That widened the gap by 0.06 eV.", "The study in r²SCAN has these doubts. At a charge of −2, but for the move of the conduction-band bottom to HSE06's, electrons are bound hardly more deeply than in the perfect crystal, if at all, and may lie on the host. So that charge isn't counted. Whether a charge more negative than 0 is stable isn't known, since that turns on an energy that this method can't give. The hybrid started only from its structures, so a level beside a charge of −2 isn't settled here either.", "At each structure's end our DFT code searched for a lower electronic state, with the net spin free. The atoms were held in that search, so it can miss a state that is lower only once they have moved. For the states that count it found none more than 0.03 eV lower.", "With r²SCAN, VASP also relaxed the states that are stable or nearly so in a larger supercell, of 144 atoms whose images lie 13.7 Å apart, and corrected them likewise. That changed their energies by 0.00 eV at +1, −0.05 eV at 0, −0.04 eV at −1, −0.18 eV at −2 and −0.26 eV at −3. HSE06 wasn't run in that cell, and its energies at those charges are given the same changes. Any other charge takes the change of the nearest one that was repeated.", "As the Fermi level rises through the gap, the defect's charge seems to go from +1 to 0, then −2, then −3. (+1/0) lies 4.51 eV above the valence-band top and 0.84 eV below the conduction-band bottom. (0/−2) isn't settled, and came out 5.09 eV above the valence-band top and 0.27 eV below the conduction-band bottom. It takes more than one electron at once, but there the charge −1 lies 0.10 eV higher, so near that a negative U isn't shown. (−2/−3) isn't settled, and came out 5.29 eV above the valence-band top and 0.07 eV below the conduction-band bottom.", "Counting from the valence-band top, the study from r²SCAN's energies, in HSE06's gap of 5.30 eV on r²SCAN's structure, has (+1/0) at 4.44 eV; (0/−2) at 4.89 eV; (−2/−3) at 5.12 eV. Not all of that study's levels are settled.", "At a charge of +1, it has 6 O at 1.99 to 2.03 Å, where Zr had 6 O at 2.10 Å. At a charge of 0, with one unpaired electron and 71% of the atoms' spin on one Ta, it has 6 O at 2.02 to 2.10 Å, where Zr had 6 O at 2.10 Å. At a charge of −2, with one unpaired electron and 69% of the atoms' spin on one Ta and one Zr, it has 6 O at 1.99 to 2.22 Å, where Zr had 6 O at 2.10 Å. At a charge of −3, it has 6 O at 1.99 to 2.29 Å, where Zr had 6 O at 2.10 Å, and lies 0.3 Å off the site.", "The defect's own relaxation in HSE06 gained 0.00 eV at +1, 0.00 eV at 0, 0.04 eV at −1, 0.02 eV at −2 and 0.06 eV at −3.", "At a charge of 0 the defect can capture a hole from the valence-band top, which frees 4.51 eV. The atoms then move, by 1.3 amu^½ Å in mass-weighted distance, and give 1.16 eV to phonons, so the emission peaks at 3.35 eV. Of that relaxation, 0.40 eV is the correction for the cell's size, mostly for the ions' polarisation beyond it. The motion and its forces are only those within the cell. By the forces that set off that motion, the phonons' mean energy is 81 meV, and so the Huang–Rhys factor is 14. That makes the band 0.72 eV wide at half its height in the cold, and 0.76 eV at 300 K. The two states' parabolas cross 2.4 eV up, which is the classical barrier to capture without light. Any error in HSE06's gap passes into these energies. Stiff modes rule the phonons' mean energy, so the Huang–Rhys factor is a lower bound. This isn't the light of a transition within Ta's own d or f shells, which wasn't calculated. This hybrid's light, as it's calculated here, wasn't checked against measurement.", "Where Ta has a partly filled d or f shell, its levels are less sure, since its starting structures and spins come from semilocal functionals, and a hybrid too can misplace such a shell. That near the conduction-band bottom, and at so high a charge, (0/−2) and (−2/−3) may not lie in the gap at all, given the error of the correction for the cell's size.", "HSE06 often makes so wide a gap too narrow, by a few tenths of an eV or, in the widest, by over 2 eV, so levels may lie further from one edge or both than is given, and one just inside the true gap may be missed."], "on DD-RSH-CAM": ["Our DFT code then relaxed the perfect cell and six of the defect's structures in DD-RSH-CAM, on the same lattice. The perfect cell's atoms moved by up to 0.02 Å, which gained 0.13 eV, and the defect's structures were given the same moves beforehand. The valence-band top and the gap of 6.52 eV are DD-RSH-CAM's by our DFT code for the crystal's own cell, whose atoms were relaxed likewise, but on a k-mesh and with its symmetry kept. That widened the gap by 0.09 eV. DD-RSH-CAM's share of exact exchange falls from 100% at short range to 22% at long range, which is the inverse of the crystal's electronic permittivity, and is half way between at 0.3 Å. Where a band edge is made of d levels whose shell isn't full, DD-RSH-CAM's gap can be far too wide: by 1 to 3 eV in the monoxides from MnO to NiO (Liu et al., 2020, J. Phys.: Condens. Matter 32, 015502). In our tests it is 0.7 eV too wide in TiO₂, whose shell is empty, and in LiCoO₂, whose cobalt has no moment, it is 6.5 eV where HSE06 gives 4.2.", "The study in r²SCAN has these doubts. At a charge of −2, but for the move of the conduction-band bottom to HSE06's, electrons are bound hardly more deeply than in the perfect crystal, if at all, and may lie on the host. So that charge isn't counted. Whether a charge more negative than 0 is stable isn't known, since that turns on an energy that this method can't give. The hybrid started only from its structures, so a level beside a charge of −2 isn't settled here either.", "At each structure's end our DFT code searched for a lower electronic state, with the net spin free. The atoms were held in that search, so it can miss a state that is lower only once they have moved. For the states that count it found none more than 0.03 eV lower.", "With r²SCAN, VASP also relaxed the states that are stable or nearly so in a larger supercell, of 144 atoms whose images lie 13.7 Å apart, and corrected them likewise. That changed their energies by 0.00 eV at +1, −0.05 eV at 0, −0.04 eV at −1, −0.18 eV at −2 and −0.26 eV at −3. DD-RSH-CAM wasn't run in that cell, and its energies at those charges are given the same changes. Any other charge takes the change of the nearest one that was repeated.", "As the Fermi level rises through the gap, the defect's charge seems to go from +1 to 0, then −1, then −2, then −3. (+1/0) lies 5.20 eV above the valence-band top and 1.33 eV below the conduction-band bottom. (0/−1) lies 5.92 eV above the valence-band top and 0.60 eV below the conduction-band bottom. (−1/−2) isn't settled, and came out 5.97 eV above the valence-band top and 0.55 eV below the conduction-band bottom. (−2/−3) isn't settled, and came out 6.11 eV above the valence-band top and 0.41 eV below the conduction-band bottom.", "Counting from the valence-band top, the study from r²SCAN's energies, in HSE06's gap of 5.3 eV, has (+1/0) at 4.44 eV; (0/−2) at 4.89 eV; (−2/−3) at 5.12 eV. That puts (+1/0) 0.85 eV, (0/−2) 0.40 eV and (−2/−3) 0.17 eV below HSE06's conduction-band bottom. Not all of that study's levels are settled.", "At a charge of +1, it has 6 O at 1.98 to 2.02 Å, where Zr had 6 O at 2.09 Å. At a charge of 0, with one unpaired electron and 74% of the atoms' spin on one Ta, it has 6 O at 2.02 to 2.10 Å, where Zr had 6 O at 2.09 Å. At a charge of −1, with two unpaired electrons and 71% of the atoms' spin on one Ta, it has 6 O at 2.12 to 2.19 Å, where Zr had 6 O at 2.09 Å. At a charge of −2, with one unpaired electron and 56% of the atoms' spin on one Ta, it has 6 O at 1.99 to 2.23 Å, where Zr had 6 O at 2.09 Å. At a charge of −3, it has 6 O at 1.99 to 2.31 Å, where Zr had 6 O at 2.09 Å, and lies 0.3 Å off the site.", "The defect's own relaxation in DD-RSH-CAM gained 0.01 eV at +1, 0.01 eV at 0, 0.11 eV at −1, 0.05 eV at −2 and 0.12 eV at −3.", "At a charge of 0 the defect can capture a hole from the valence-band top, which frees 5.20 eV. The atoms then move, by 1.4 amu^½ Å in mass-weighted distance, and give 1.30 eV to phonons, so the emission peaks at 3.89 eV. Of that relaxation, 0.43 eV is the correction for the cell's size, mostly for the ions' polarisation beyond it. The motion and its forces are only those within the cell. By the forces that set off that motion, the phonons' mean energy is 81 meV, and so the Huang–Rhys factor is 16. That makes the band 0.77 eV wide at half its height in the cold, and 0.80 eV at 300 K. The two states' parabolas cross 2.9 eV up, which is the classical barrier to capture without light. Any error in DD-RSH-CAM's gap passes into these energies. Stiff modes rule the phonons' mean energy, so the Huang–Rhys factor is a lower bound. This isn't the light of a transition within Ta's own d or f shells, which wasn't calculated. This hybrid's light, as it's calculated here, wasn't checked against measurement.", "Where Ta has a partly filled d or f shell, its levels are less sure, since its starting structures and spins come from semilocal functionals, and a hybrid too can misplace such a shell.", "In the study in r²SCAN, the last electron at a charge of −1 is bound hardly more deeply, if at all, than one that traps itself in the perfect crystal, which gains 0.37 eV with its self-interaction avoided. So it may belong or pass to the host, and that charge may not be stable."]}, "run_times": ["HSE06 single point, with a search for lower states, in our DFT code, 2 runs (72 atoms): 493 to 1,008 s each on 8 vCPUs (AMD EPYC, Intel Xeon).", "HSE06 relaxation, with a search for lower states, in our DFT code, 7 runs (72 atoms): 308 to 2,486 s each on 8 vCPUs (AMD EPYC, Intel Xeon).", "HSE06 band edges of the host in our DFT code (6 atoms): 9 s on 16 vCPUs (AMD EPYC).", "HSE06 relaxation of the host's own cell in our DFT code (6 atoms): 38 s on 8 vCPUs (Intel Xeon).", "HSE06 band edges of the host in our DFT code (6 atoms): 15 s on 8 vCPUs (AMD EPYC).", "DD-RSH-CAM single point, with a search for lower states, in our DFT code, 2 runs (72 atoms): 334 to 762 s each on 8 vCPUs (AMD EPYC).", "DD-RSH-CAM relaxation, with a search for lower states, in our DFT code, 7 runs (72 atoms): 475 to 9,167 s each on 8 vCPUs (AMD EPYC, Intel Xeon).", "DD-RSH-CAM band edges of the host in our DFT code (6 atoms): 15 s on 16 vCPUs (AMD EPYC).", "DD-RSH-CAM relaxation of the host's own cell in our DFT code (6 atoms): 37 s on 8 vCPUs (AMD EPYC).", "DD-RSH-CAM band edges of the host in our DFT code (6 atoms): 45 s on 8 vCPUs (Intel Xeon).", "HSE06 single point of a reference in our DFT code, 2 runs (1 to 2 atoms): 27 to 41 s each on 8 vCPUs (AMD EPYC).", "r²SCAN single point, with a search for lower states, in our DFT code, 5 runs (72 atoms): 51 to 420 s each on 8 vCPUs (AMD EPYC, Intel Xeon).", "r²SCAN single point of a reference in our DFT code, 2 runs (1 to 2 atoms): 4 to 8 s each on 8 vCPUs (AMD EPYC).", "G₀W₀ of the host in our DFT code (6 atoms): 7 s on 16 vCPUs (AMD EPYC).", "G₀W₀ of a doped supercell in our DFT code, 2 runs (72 atoms): 64 to 80 s each on 16 vCPUs (AMD EPYC)."]}